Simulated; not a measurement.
{"material": "amorphous SiO₂/largely crystalline HfO₂ with an oxide layer of 75% Na and 25% Tb", "family": "dipole layers between amorphous silica and largely crystalline hafnia", "design": {"dopant": "Na", "codopant": "Tb", "share": 25}, "added_cations_1e14_per_cm2": {"Na": 5.44, "Tb": 1.81}, "method": "Learned potentials made this structure. NEP89 quenched the two films, and PET-MAD relaxed them, and then, with every mass set to 25 u, melted the middle of the stack at 5000 K, held it at 3200 K for 4.5 ps, cooled it to 1400 K in 9 ps and then to 100 K, and relaxed it. r²SCAN in our DFT code at 500 eV (PAW, Γ point, dipole correction) then relaxed it for up to 12 steps, towards 0.12 eV/Å. Atoms tagged 0 stayed where the potentials put them, and those tagged 2 moved as one body. The undoped stacks' and crystalline oxides' values were calculated beforehand in our DFT code, with the same PAW files. A threshold shift is the vacuum step of a blank, which is the same stack with a layer of HfO₂, less this stack's. The learned potential is poor for open 4f shells, so it melted Y in place of Tb, and only the DFT relaxation tells the two apart. There Tb is trivalent, with its 4f electrons held in the core, so their levels are left out of the gap.", "check_against_measurements": "This method missed its check: for six elements, differences between mean shifts were 0.32 V off, where 0.25 was allowed and predicting no change gives 0.44. That supports a large change's direction, and not its size. The other quantities are unchecked. No measured shift was compared for Na. No measured shift was compared for Tb.", "limits": "There is no silicon channel, gate metal or fixed charge, and the layer was put at the interface by hand. The potentials have no explicit long-range electrostatics. PET-MAD's energies favour large dipoles more than r²SCAN's do, so it probably exaggerates differences between layers. The slab's free faces can set its gap. The melt's height is fixed by an assumed volume for each oxide, which the added thickness mostly repeats.", "note": "This is one small glass. Its step scatters from glass to glass by 0.6 to 1.2 V, depending on the layer, so only the mean of many is a prediction. A state's shares are as our DFT code divides it among the atoms, and another division would give other shares.", "caution": "Some of these results are doubtful; see the notes after them.", "zero_of_the_shifts": "The blank only adds HfO₂ to HfO₂, which should shift nothing, yet its vacuum step lies 0.26 ± 0.05 V from that of the stack with no layer, for an unknown cause. So the zero of these shifts is unsure by about that much, and those from the blank were mostly more negative than the measured ones.", "threshold_shift_of_all_cells_V": {"mean": -1.317, "standard_error": 0.083, "cells": 126, "mean_from_the_stack_with_no_layer": -1.059}, "r2SCAN": {"vacuum_step_hafnia_less_silica_eV": 1.171, "slab_gap_eV": 3.043, "highest_filled_state_shares": {"O": 0.94, "Si": 0.0, "Hf": 0.05, "Tb": 0.0, "Na": 0.01}, "lowest_empty_state_shares": {"O": 0.66, "Si": 0.22, "Hf": 0.0, "Tb": 0.0, "Na": 0.11}, "threshold_shift_V": -1.718, "largest_force_left_eV_per_angstrom": 0.176, "dopants": {"Na": {"effective_coordination_number": 3.81, "oxygen_bond_angstrom": 2.369, "share_of_its_oxygens_on_Si": 0.55, "share_of_its_oxygens_on_Hf": 0.5}, "Tb": {"effective_coordination_number": 5.59, "oxygen_bond_angstrom": 2.276, "share_of_its_oxygens_on_Si": 0.3, "share_of_its_oxygens_on_Hf": 0.8}}, "Si_O_Si_bridges": 46, "oxygens_on_one_Si": 5, "O_O_bonds": 0}, "structure_from_the_learned_potentials": {"cell_angstrom": [10.5, 10.5, 29.0], "elements": "O O Si Si O O O O O Si O O O Si Si Si O O Si O Si O O Si O Si O Si O O O O O O O Si Si O Si O Si Si Si O O O Si Si O Si O O O O Si O O Si O O O O O O Si O O O O O Si O Hf O O O O Hf Hf Hf O O O O O Hf O Hf O Hf O O O O Hf Hf O O Hf O O O Hf Hf Hf O O O O Hf O O Hf O O Hf Hf O O O O O O O O Hf O Hf O O O O Hf O O O Hf Hf O Hf O O Hf O O Tb O Na O O O Na Na O Na Na Na Tb", "tags": "01011100010100111110101100111011011000000010000101000001101110110101001122121222111121212111222212121112122211222112112212211112111212212221121211111111111111", "positions_angstrom": [[4.548, 9.423, 6.527], [9.061, 6.077, 10.213], [1.286, 8.733, 9.136], [9.372, 5.644, 11.733], [3.659, 0.532, 10.783], [1.595, 2.953, 10.819], [8.358, 1.677, 8.697], [8.595, 7.397, 7.99], [8.01, 4.345, 7.802], [4.189, 6.138, 10.556], [7.079, 8.586, 6.037], [9.89, 3.478, 9.576], [4.397, 6.359, 8.914], [4.321, 5.8, 7.417], [3.284, 7.91, 13.016], [3.298, 0.405, 12.379], [8.897, 8.803, 10.23], [8.056, 4.764, 12.145], [6.462, 5.085, 12.527], [0.946, 1.65, 8.679], [9.297, 7.518, 9.463], [2.76, 8.645, 8.448], [5.979, 1.301, 9.958], [1.862, 4.37, 11.573], [8.089, 6.135, 5.811], [7.242, 4.876, 6.458], [10.134, 9.484, 12.642], [4.384, 1.749, 10.006], [3.746, 9.495, 12.994], [6.336, 0.711, 5.555], [3.838, 7.376, 11.543], [2.728, 5.299, 10.536], [6.229, 2.314, 7.594], [1.698, 0.561, 12.566], [9.551, 6.914, 12.722], [0.662, 1.818, 7.068], [0.393, 9.435, 6.461], [3.767, 2.085, 8.529], [6.037, 2.273, 5.997], [2.039, 2.406, 6.492], [8.977, 3.139, 8.266], [6.831, 1.205, 8.595], [0.372, 2.244, 10.063], [0.237, 0.528, 6.162], [6.647, 10.227, 7.974], [4.456, 2.57, 5.856], [3.451, 2.866, 7.112], [0.559, 10.357, 11.657], [1.895, 8.942, 6.019], [0.086, 8.036, 13.374], [9.952, 2.892, 6.983], [6.951, 3.549, 5.485], [3.434, 4.455, 7.394], [9.718, 8.455, 5.868], [8.378, 7.651, 6.403], [4.296, 3.039, 10.957], [10.324, 8.064, 14.908], [3.227, 8.516, 6.874], [10.191, 1.095, 10.992], [1.644, 7.75, 12.914], [3.997, 1.648, 13.158], [3.613, 6.975, 6.547], [2.869, 4.1, 12.837], [5.675, 3.707, 13.015], [6.135, 9.835, 6.477], [0.367, 4.912, 11.896], [0.512, 7.299, 9.312], [5.561, 5.51, 11.175], [0.296, 9.447, 8.074], [5.799, 5.492, 6.851], [4.228, 3.152, 12.603], [1.351, 9.53, 10.521], [1.427, 0.132, 21.985], [5.261, 8.886, 21.506], [4.085, 3.627, 15.479], [0.058, 0.136, 23.458], [1.176, 7.163, 19.858], [9.264, 1.881, 23.085], [1.426, 7.132, 21.984], [9.264, 8.88, 23.088], [1.152, 5.651, 17.716], [6.438, 3.562, 19.826], [1.193, 0.112, 19.894], [6.394, 7.218, 19.766], [5.307, 7.135, 23.464], [7.688, 0.162, 18.374], [8.118, 0.131, 23.514], [4.9, 5.434, 19.358], [2.538, 1.882, 21.701], [10.339, 5.346, 19.249], [1.084, 3.61, 19.823], [8.779, 8.971, 17.812], [0.059, 7.135, 23.458], [8.118, 3.632, 23.512], [4.011, 8.88, 23.089], [6.675, 7.132, 21.99], [6.729, 3.481, 16.136], [0.011, 5.388, 21.501], [2.38, 0.134, 18.247], [7.786, 1.882, 21.702], [3.846, 0.153, 19.696], [8.762, 1.805, 17.801], [7.622, 3.624, 18.076], [1.426, 3.632, 21.984], [4.975, 8.94, 19.429], [8.118, 7.131, 23.515], [5.307, 0.134, 23.463], [7.787, 5.383, 21.701], [3.923, 3.718, 19.33], [4.894, 1.974, 19.433], [7.789, 8.881, 21.702], [5.307, 3.634, 23.464], [4.01, 5.381, 23.09], [8.772, 5.41, 17.675], [9.174, 0.137, 19.722], [4.011, 1.881, 23.091], [5.176, 2.078, 16.141], [3.818, 7.193, 19.645], [0.012, 8.886, 21.502], [5.26, 5.387, 21.507], [3.632, 8.953, 17.623], [0.058, 3.633, 23.456], [2.866, 3.633, 23.512], [6.244, 9.143, 17.884], [3.754, 1.582, 17.569], [10.328, 1.939, 19.324], [6.306, 5.335, 17.963], [6.676, 0.131, 21.991], [6.4, 0.126, 19.932], [9.178, 7.108, 19.519], [1.009, 1.502, 17.727], [2.866, 0.132, 23.513], [2.386, 7.198, 18.172], [0.011, 1.887, 21.499], [2.54, 8.882, 21.698], [9.152, 3.654, 19.45], [9.263, 5.382, 23.086], [6.675, 3.632, 21.99], [5.26, 1.887, 21.506], [7.619, 7.122, 18.078], [1.124, 8.922, 17.869], [2.865, 7.132, 23.511], [10.232, 8.849, 19.407], [2.538, 5.382, 21.7], [3.85, 7.321, 14.396], [5.159, 8.788, 15.94], [6.752, 7.261, 16.199], [10.252, 9.768, 16.23], [6.254, 1.778, 17.941], [6.455, 6.038, 13.778], [3.863, 6.036, 17.32], [1.172, 5.252, 8.713], [2.454, 5.409, 15.326], [5.522, 0.299, 15.362], [8.486, 6.636, 14.902], [7.951, 10.154, 11.526], [2.343, 3.532, 17.755], [5.529, 5.323, 15.785]]}, "structure_after_r2SCAN": {"cell_angstrom": [10.5, 10.5, 29.0], "elements": "O O Si Si O O O O O Si O O O Si Si Si O O Si O Si O O Si O Si O Si O O O O O O O Si Si O Si O Si Si Si O O O Si Si O Si O O O O Si O O Si O O O O O O Si O O O O O Si O Hf O O O O Hf Hf Hf O O O O O Hf O Hf O Hf O O O O Hf Hf O O Hf O O O Hf Hf Hf O O O O Hf O O Hf O O Hf Hf O O O O O O O O Hf O Hf O O O O Hf O O O Hf Hf O Hf O O Hf O O Tb O Na O O O Na Na O Na Na Na Tb", "tags": "01011100010100111110101100111011011000000010000101000001101110110101001122121222111121212111222212121112122211222112112212211112111212212221121211111111111111", "positions_angstrom": [[4.548, 9.423, 6.527], [9.056, 6.041, 10.123], [1.286, 8.733, 9.136], [9.44, 5.562, 11.614], [3.706, 0.499, 10.786], [1.602, 2.9, 10.795], [8.358, 1.677, 8.697], [8.595, 7.397, 7.99], [8.01, 4.345, 7.802], [4.276, 6.04, 10.511], [7.079, 8.586, 6.037], [9.886, 3.45, 9.58], [4.397, 6.359, 8.914], [4.321, 5.8, 7.417], [3.386, 7.848, 12.874], [3.35, 0.389, 12.373], [8.925, 8.776, 10.259], [8.194, 4.604, 12.006], [6.582, 4.915, 12.307], [0.946, 1.65, 8.679], [9.305, 7.507, 9.456], [2.76, 8.645, 8.448], [5.959, 1.399, 9.931], [1.94, 4.315, 11.507], [8.089, 6.135, 5.811], [7.242, 4.876, 6.458], [10.224, 9.386, 12.695], [4.365, 1.824, 10.079], [3.82, 9.449, 12.982], [6.336, 0.711, 5.555], [4.026, 7.329, 11.461], [2.792, 5.267, 10.488], [6.229, 2.314, 7.594], [1.743, 0.485, 12.584], [9.61, 6.853, 12.594], [0.662, 1.818, 7.068], [0.393, 9.435, 6.461], [3.767, 2.085, 8.529], [6.037, 2.273, 5.997], [2.039, 2.406, 6.492], [8.977, 3.139, 8.266], [6.831, 1.205, 8.595], [0.362, 2.21, 10.073], [0.237, 0.528, 6.162], [6.647, 10.227, 7.974], [4.456, 2.57, 5.856], [3.451, 2.866, 7.112], [0.576, 10.324, 11.678], [1.895, 8.942, 6.019], [0.228, 7.872, 13.262], [9.952, 2.892, 6.983], [6.951, 3.549, 5.485], [3.434, 4.455, 7.394], [9.718, 8.455, 5.868], [8.378, 7.651, 6.403], [4.149, 3.007, 11.125], [10.612, 7.742, 14.808], [3.227, 8.516, 6.874], [10.221, 1.056, 11.015], [1.76, 7.654, 12.697], [4.021, 1.57, 13.248], [3.613, 6.975, 6.547], [2.794, 4.16, 12.853], [5.874, 3.528, 12.754], [6.135, 9.835, 6.477], [0.439, 4.906, 11.732], [0.512, 7.299, 9.312], [5.677, 5.374, 10.967], [0.296, 9.447, 8.074], [5.799, 5.492, 6.851], [4.236, 3.211, 12.955], [1.357, 9.517, 10.518], [1.353, 0.344, 21.52], [5.188, 9.098, 21.041], [4.265, 3.629, 14.623], [-0.015, 0.348, 22.993], [1.12, 7.378, 19.367], [9.19, 2.094, 22.621], [1.353, 7.344, 21.519], [9.19, 9.092, 22.623], [1.102, 5.837, 17.256], [6.369, 3.776, 19.367], [1.138, 0.318, 19.402], [6.325, 7.423, 19.336], [5.233, 7.347, 22.999], [7.671, 0.365, 17.909], [8.045, 0.344, 23.049], [4.835, 5.596, 18.907], [2.465, 2.094, 21.237], [10.29, 5.556, 18.798], [1.026, 3.831, 19.353], [8.773, 9.182, 17.336], [-0.014, 7.347, 22.994], [8.045, 3.845, 23.048], [3.938, 9.093, 22.624], [6.602, 7.344, 21.525], [6.704, 3.692, 15.738], [-0.062, 5.6, 21.036], [2.34, 0.34, 17.745], [7.713, 2.094, 21.237], [3.786, 0.364, 19.18], [8.748, 2.031, 17.367], [7.591, 3.841, 17.669], [1.353, 3.844, 21.52], [4.919, 9.119, 18.989], [8.044, 7.343, 23.05], [5.234, 0.346, 22.998], [7.714, 5.595, 21.236], [3.88, 3.853, 18.85], [4.874, 2.146, 18.981], [7.716, 9.094, 21.237], [5.234, 3.846, 23.0], [3.937, 5.594, 22.626], [8.75, 5.612, 17.205], [9.115, 0.34, 19.265], [3.938, 2.093, 22.626], [5.344, 2.136, 15.661], [3.759, 7.379, 19.172], [-0.061, 9.098, 21.037], [5.187, 5.599, 21.042], [3.628, 9.11, 17.134], [-0.015, 3.846, 22.992], [2.793, 3.845, 23.048], [6.25, 9.258, 17.481], [3.798, 1.705, 16.925], [10.293, 2.155, 18.87], [6.29, 5.573, 17.543], [6.602, 0.343, 21.526], [6.34, 0.333, 19.448], [9.119, 7.331, 19.062], [1.025, 1.762, 17.286], [2.793, 0.344, 23.048], [2.338, 7.38, 17.707], [-0.062, 2.099, 21.035], [2.466, 9.094, 21.233], [9.096, 3.877, 19.032], [9.189, 5.594, 22.622], [6.602, 3.845, 21.525], [5.187, 2.1, 21.042], [7.572, 7.348, 17.682], [1.114, 9.141, 17.398], [2.792, 7.344, 23.047], [10.204, 9.076, 18.943], [2.465, 5.594, 21.235], [3.94, 7.227, 14.24], [5.228, 8.974, 15.533], [6.783, 7.437, 15.731], [10.228, 9.717, 15.703], [6.259, 1.978, 17.507], [6.541, 6.014, 13.436], [3.79, 6.062, 16.939], [1.151, 5.229, 8.794], [2.27, 5.569, 15.018], [6.03, 0.416, 15.049], [8.69, 6.332, 14.882], [7.87, 9.407, 12.003], [2.261, 3.73, 17.383], [5.5, 5.569, 15.395]]}, "notes_on_the_results": {"known_limit": "Where our DFT code holds a lanthanide's 4f shell in the core, it uses pslibrary's PAW files with an added f projector. That projector was set by agreement with VASP, so a repeat in VASP isn't wholly independent. "}, "run_times": ["melt and quench of 2 cells with the learned potential PET-MAD, 64 runs (158 atoms): 2,491 to 6,196 s each on 4 vCPUs (AMD EPYC, Intel Xeon).", "r²SCAN relaxation in our DFT code, 127 runs (158 atoms): 100 to 1,220 s each on 16 vCPUs (AMD EPYC, Intel Xeon).", "HSE06 single point in our DFT code, 4 runs (158 atoms): 748 to 918 s each on 16 vCPUs (Intel Xeon)."]}